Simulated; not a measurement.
{"formula": "La2Au4Zn3Ga", "space_group": "P-4m2", "property": "electric field gradients and quadrupole couplings", "method": {"name": "r²SCAN", "program": "dft", "known_error": "These runs use's own PAW data, which differ from the ground state's."}, "notes": ["The gradients are for atoms at rest. Vzz is the tensor's principal value of largest size. A coupling is the size of eQVzz/h, for the isotope's tabulated quadrupole moment Q (Stone, IAEA, INDC(NDS)-0833, 2021). A site's number counts its element's sites in the structure's order.", "Spin–orbit coupling is left out, which can move the gradients at and beside Au. In our tests it moved some heavy elements' by next to nothing, and Bi's in Bi₂Se₃ by over half."], "caution": "Some of these results are doubtful; see the notes after them.", "structure": {"cell": {"a": 4.532, "c": 10.084}, "sites": [["La", "2g", 0, 0.5, 0.2508], ["Au", "1a", 0, 0, 0], ["Au", "1b", 0.5, 0.5, 0], ["Au", "2g", 0, 0.5, 0.6267], ["Zn", "1c", 0.5, 0.5, 0.5], ["Zn", "2g", 0, 0.5, 0.8756], ["Ga", "1d", 0, 0, 0.5]], "relaxed_in": "r²SCAN", "starting_structure": "a calculated one from the Alexandria database"}, "values": {"sites": {"La": {"Vzz_1e21_V_per_m2": 3.14, "asymmetry": 0.59, "isotope": "139La", "quadrupole_coupling_size_MHz": 15.6, "highest_NQR_line_MHz": 3.23}, "Au1": {"Vzz_1e21_V_per_m2": 11.9, "asymmetry": 0.0, "Vzz_axis": "along c", "isotope": "197Au", "quadrupole_coupling_size_MHz": 158, "highest_NQR_line_MHz": 79.0}, "Au2": {"Vzz_1e21_V_per_m2": 11.0, "asymmetry": 0.0, "Vzz_axis": "along c", "isotope": "197Au", "quadrupole_coupling_size_MHz": 145, "highest_NQR_line_MHz": 72.4}, "Au3": {"Vzz_1e21_V_per_m2": -9.42, "asymmetry": 0.85, "Vzz_axis": "at right angles to c", "isotope": "197Au", "quadrupole_coupling_size_MHz": 125, "highest_NQR_line_MHz": 69.3}, "Zn1": {"Vzz_1e21_V_per_m2": 0.11, "asymmetry": 0.0, "isotope": "67Zn", "quadrupole_coupling_size_MHz": 0.337, "highest_NQR_line_MHz": 0.101}, "Zn2": {"Vzz_1e21_V_per_m2": -2.16, "asymmetry": 0.13, "isotope": "67Zn", "quadrupole_coupling_size_MHz": 6.37, "highest_NQR_line_MHz": 1.9}, "Ga": {"Vzz_1e21_V_per_m2": -1.93, "asymmetry": 0.0, "isotope": "69Ga", "quadrupole_coupling_size_MHz": 7.97, "highest_NQR_line_MHz": 3.99}}}, "ground_state": {"method": "r²SCAN", "program": "dft", "energy_above_hull_meV_per_atom": 11, "magnetic_order": "none"}, "notes_on_the_results": {"notes": ["By Löwdin's projections in the DFT code, Au1's d orbitals hold 9.73 electrons, and dxy + dx²−y² − (dxz + dyz)/2 − dz² is +0.02, with z along the axis of Vzz; Au2's d orbitals hold 9.73 electrons, and dxy + dx²−y² − (dxz + dyz)/2 − dz² is +0.02, with z along the axis of Vzz; Au3's d orbitals hold 9.63 electrons, and dxy + dx²−y² − (dxz + dyz)/2 − dz² is +0.05, with z along the axis of Vzz. These counts move charge from anions to cations, so they compare only between sites with like neighbours, and to about 0.03 electron. A positive imbalance makes Vzz more positive, but uneven p orbitals, which aren't counted, often outweigh it.", "The gradient at Au1, Au2 and Au3 is less sure than the known error says. Those of linear gold(I) were 11 to 38% too small, and those of square-planar gold(III) up to 1.9 mm/s off, most of all where the measured one is near zero.", "At La, Zn1, Zn2 and Ga, a coarser mesh of k-points may change the gradient by up to a quarter, or by 0.04 × 10²¹ V/m² where it is small.", "Where the asymmetry is near 1, Vzz's sign and axis say little."]}, "run_times": {"this_property": ["r²SCAN single point with electric field gradients (10 atoms, 1,960 k-points): 3.7 min on 4 vCPUs (Intel Xeon).", "r²SCAN single point with electric field gradients on a coarser k-mesh as a check (10 atoms, 968 k-points): 48 s on 4 vCPUs (Intel Xeon).", "r²SCAN single point (10 atoms, 432 k-points): 46 s on 4 vCPUs (AMD EPYC).", "Together these used 21 vCPU-minutes."]}}